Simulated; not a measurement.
{"formula": "Zr0.952Mo0.048S2", "space_group": "P-3m1", "property": "random alloy", "of": {"alloy": "Zr1-xMoxS2", "x": 0.048}, "method": {"name": "r²SCAN+rVV10 on a special quasirandom cell of 63 atoms, at 0 K and without the entropy of mixing; the gap is HSE06's without spin–orbit coupling, from that cell's highest filled level to its lowest empty one", "program": "The DFT code, and icet 4.0 for the arrangement", "known_error": "In our one test on a magnet of a 4d or 5d metal HSE06's gap was about 2 eV wider than the measured one, and in 44 magnetic insulators of 3d metals it missed by 0.7 eV on average."}, "notes": ["The gap is that of one small arrangement, whose outermost levels may lie on a few atoms, so it can differ in a larger cell.", "In our tests two codes' mixing energies differed by up to 1.3 meV per atom, which here would be 0.09 eV in the interaction parameter.", "Without a U, r²SCAN's gap in a compound with moments on an open d shell can be several times too narrow, or missing.", "HSE06 can hold up the moments of an open d shell, and open a false gap in a compound that is really a metal, or make a real gap far too wide.", "The cell holds a single Mo atom, so it shows an isolated impurity and no clusters.", "The distances are means over each shared site's 6 nearest atoms.", "The formation energy is relative to ω-Zr (lower in r²SCAN+rVV10 than its usual form), bcc Mo and orthorhombic S₈."], "caution": "Some of these results are doubtful; see the notes after them.", "structure": {"cell": {"a": 3.661, "c": 5.859}, "sites": [[{"Zr": 0.952, "Mo": 0.048}, "1a", 0, 0, 0], ["S", "2d", "1/3", "2/3", 0.2466]], "relaxed_in": "r²SCAN+rVV10", "starting_structure": "one between the relaxed ZrS2 and MoS2, both begun in the structure of ZrS2, which is a calculated one from the Materials Project"}, "values": {"band_gap_eV": 1.13, "mixing_energy_meV_per_atom": 12.3, "interaction_parameter_eV_per_shared_site": 0.813, "formation_energy_eV_per_atom": -1.731, "net_spin_moment_μB_per_atom": 0.03, "mean_sizes_of_spin_moments_in_atomic_spheres_μB": {"Mo": 1.26}, "density_g_per_cm3": 3.8, "volume_Å3_per_atom": 22.67, "volume_above_vegards_law_percent": 0.3, "mean_nearest_neighbour_distances_Å": {"Zr–S": 2.56, "Mo–S": 2.48}}, "ground_state": {"method": "r²SCAN+rVV10", "program": "dft", "energy_above_hull_meV_per_atom": 26}, "notes_on_the_results": {"notes": ["By a learned potential, MoS2 would distort in this structure and gain 77 meV per atom. Its energy and volume leave that out, while the alloy's cell was free to distort, so the mixing energy may be too low, and the departure from Vegard's law may be the distortion's.", "Among measured and predicted phases the hull is of ZrS2 (P-3m1) and MoS2 (P6_3/mmc), and lies 14 meV per atom below the end members in this structure, from which the mixing energy is taken.", "Neither end member was found to have moments, and the cell was started with parallel spins on Mo. Another cell, which was started without spin, gave a mixing energy of 23.5 meV per atom, at x = 0.0476. No other start was tried, so a lower state may exist.", "One atom has most of the cell's spin, so the net moment is an isolated impurity's, and tells of no order.", "The structure is the supercell's average, in ZrS2's symmetry, and the atoms lie up to 0.11 Å from its sites. A learned potential took the relaxation's first steps, and DFT finished it."]}, "run_times": {"this_property": ["r²SCAN+rVV10 single point, 3 runs (3 atoms, spin-polarised): from 5 s (144 k-points) to 8 s (196 k-points) on 4 vCPUs (AMD EPYC), summing to 21 s.", "r²SCAN+rVV10 relaxation, 2 runs (3 atoms): 8 s (144 k-points, 7 steps) and 9 s (700 k-points, 4 steps) on 4 vCPUs (AMD EPYC).", "r²SCAN+rVV10 single point with band energies, 2 runs (3 atoms, 144 k-points): 6 s (bands at 127 k-points) and 6 s (bands at 41 k-points) on 4 vCPUs (AMD EPYC).", "The learned potential PET-MAD, first guess at the structure, which DFT may not use (3 atoms): 10 s on 4 vCPUs (AMD EPYC).", "r²SCAN+rVV10 relaxation, 4 runs (3 atoms): from 8 s (375 k-points, 7 steps) to 11 s (972 k-points, 8 steps) on 4 vCPUs (AMD EPYC), summing to 39 s.", "r²SCAN+rVV10 relaxation, 3 runs (7 steps): from 10 s (3 atoms, 4,356 k-points) to 12 min (63 atoms, 36 k-points, spin-polarised) on 16 vCPUs (AMD EPYC), summing to 15 min.", "r²SCAN+rVV10 single point, 8 runs: from 4 s (3 atoms, 726 k-points, light settings) to 32 s (3 atoms, 2,940 k-points) on 4 vCPUs (AMD EPYC), summing to 1.7 min.", "r²SCAN+rVV10 single point, 4 runs: from 7 s (6 atoms, 432 k-points, spin-polarised, light settings) to 11 min (63 atoms, 140 k-points, spin-polarised) on 16 vCPUs (AMD EPYC), summing to 16 min.", "r²SCAN+rVV10 single point with band energies (3 atoms, 1,029 k-points, bands at 452 k-points): 10 s on 4 vCPUs (AMD EPYC).", "r²SCAN+rVV10 single point with band energies, 3 runs (63 atoms, 140 k-points, spin-polarised): from 11 min (bands at 15 k-points) to 16 min (bands at 68 k-points) on 16 vCPUs (AMD EPYC), summing to 42 min.", "The learned potential PET-OMat, relaxations of the shaken end members, with the choice of their supercell (63 atoms): 54 s on 4 vCPUs (Intel Xeon).", "icet and the learned potential PET-OMat, search for a special quasirandom structure, and its relaxation to start DFT from (63 atoms): 31 s on 4 vCPUs (AMD EPYC).", "r²SCAN+rVV10 relaxation, unconverged (63 atoms, 36 k-points, 6 steps): 4.1 min on 16 vCPUs (AMD EPYC).", "HSE06 single point with band energies (63 atoms, 4 k-points, bands at 3 k-points, spin-polarised): 4.7 min on 32 vCPUs (AMD EPYC).", "Together these used 23 vCPU-hours.", "Its runs, timed or not, include those on its pure end members."]}}